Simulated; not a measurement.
{"formula": "CaLaPd2Ge4", "space_group": "Amm2", "property": "relaxed structure and formation energy", "method": {"name": "r²SCAN", "program": "dft", "known_error": "On alloys and other crystals with few anions or none in our tests, it missed measured formation enthalpies by 0.05 eV per atom and volumes by 1.5% on average. Its competing phases and elements may have used any of our builds. Put on one zero, their energies agreed within 0.13 meV per atom in nine of ten, but about one magnetic run in fifty ended in another state."}, "notes": ["A learned potential took the relaxation's first steps, and DFT finished it. No distortion of lower symmetry was looked for, except any that an order of spins or orbitals brings, so the crystal may be unstable against one.", "The hull is built from a list of measured and predicted phases of these elements, in the same method. Most of those were relaxed by a learned potential and then loosely by DFT, which in a few left the potential's cell as it was.", "In our tests the cohesive energies of 22 transition metals missed by 0.4 eV per atom on average, and a compound carries its elements' errors in proportion.", "The states at the Fermi level are averaged over about 0.1 eV.", "A label such as Pd1 counts that element's sites, in the structure's order.", "Our list of phases has no other structure of this formula, so none was compared."], "structure": {"cell": {"a": 4.252, "b": 4.369, "c": 17.894}, "sites": [["Ca", "2a", 0, 0, 0], ["La", "2b", 0.5, 0, 0.2138], ["Pd", "2a", 0, 0, 0.7804], ["Pd", "2b", 0.5, 0, 0.4292], ["Ge", "2a", 0, 0, 0.3559], ["Ge", "2a", 0, 0, 0.6428], ["Ge", "2b", 0.5, 0, 0.5664], ["Ge", "2b", 0.5, 0, 0.8571]], "relaxed_in": "r²SCAN", "before_relaxation": {"source": "a calculated one from the Open Quantum Materials Database", "space_group": "Amm2", "cell": {"a": 4.333, "b": 4.372, "c": 17.945}, "sites": [["Ca", "2a", 0, 0, 0], ["La", "2b", 0.5, 0, 0.2137], ["Pd", "2a", 0, 0, 0.7806], ["Pd", "2b", 0.5, 0, 0.4301], ["Ge", "2a", 0, 0, 0.3567], ["Ge", "2a", 0, 0, 0.6425], ["Ge", "2b", 0.5, 0, 0.5681], ["Ge", "2b", 0.5, 0, 0.8565]]}}, "values": {"formation_energy_eV_per_atom": -0.753, "energy_above_hull_meV_per_atom": 40, "cohesive_energy_eV_per_atom": 4.47, "band_gap_eV": 0.0, "states_at_fermi_level_per_eV_per_atom": 0.38, "unenhanced_sommerfeld_coefficient_mJ_per_K2_per_mol_of_atoms": 0.89, "density_g_per_cm3": 6.82, "volume_Å3_per_atom": 20.78, "magnetic_order": "none", "dimensions_of_bonding": 3, "is_polar": true, "nearest_neighbours_Å": {"Pd–Ge": 2.46, "Ca–Ge": 3.27, "La–Pd": 3.27}, "neighbours": {"Ca": "10 Ge at 3.27 to 3.38 Å and 4 Pd at 3.30 Å", "La": "4 Pd at 3.27 Å and 10 Ge at 3.30 to 3.43 Å", "Pd1": "5 Ge (1 at 2.46, 2 at 2.53 and 2 at 2.57 Å) and 4 La at 3.27 Å", "Pd2": "5 Ge (1 at 2.46, 2 at 2.50 and 2 at 2.54 Å) and 4 Ca at 3.30 Å", "Ge1 and Ge4": "4 Pd at 2.50 to 2.57 Å, 4 Ge at 3.05 Å, 2 La at 3.31 to 3.37 Å and 2 Ca at 3.32 to 3.38 Å", "Ge2": "1 Pd at 2.46 Å, 2 Ge at 2.53 Å, 4 La at 3.30 Å and 2 Ca at 3.36 Å", "Ge3": "1 Pd at 2.46 Å, 2 Ge at 2.53 Å, 4 Ca at 3.27 Å and 2 La at 3.43 Å"}, "lowest_mixture_of_other_formulas": [{"formula": "La2Pd3Ge5", "space_group": "Ibam", "share_of_atoms": 0.625, "formation_energy_eV_per_atom": -0.821, "structure_is_by_analogy": true}, {"formula": "Ca2PdGe3", "space_group": "P6/mmm", "share_of_atoms": 0.375, "formation_energy_eV_per_atom": -0.746}], "energy_above_that_mixture_meV_per_atom": 40}, "notes_on_the_results": {"notes": ["The formation energy is relative to fcc Ca, double hcp La, fcc Pd (ferromagnetic in r²SCAN, unlike the real metal; the moments lower that metal by about 10 meV per Pd atom) and diamond Ge.", "No lower state came from starting with parallel spins."]}, "run_times": {"relaxation_and_ground_state": ["The learned potential PET-MAD, first guess at the structure, which DFT may not use (8 atoms): 12 s on 4 vCPUs (AMD EPYC).", "r²SCAN single point, 5 runs (8 atoms): from 12 s (196 k-points, light settings) to 29 s (512 k-points) on 4 vCPUs (AMD EPYC), summing to 1.9 min.", "r²SCAN relaxation, 2 runs (8 atoms): 13 s (280 k-points, 5 steps) and 19 s (512 k-points, 4 steps) on 16 vCPUs (AMD EPYC).", "r²SCAN single point with band energies (8 atoms, 270 k-points, bands at 238 k-points): 13 s on 16 vCPUs (AMD EPYC).", "Together these used 20 vCPU-minutes."]}}